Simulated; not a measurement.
{"material": "A free film of rutile (P4₂/mnm) TiO2 with (110) faces, 6 layers of cations thick, in a 2×1 cell, at its crystal's own lattice, bare, doped with 1 × (2 Sc for Ti and 1 O vacancy) in the cell", "series": ["A free film of a compound in the phase rutile (P4₂/mnm) with (110) faces, 6 layers of cations thick, in a 2×1 cell, at its crystal's own lattice, bare, doped with 1 × (2 Sc for the host's cation and 1 O vacancy) in the cell. What changes is the compound.", "A free film of rutile (P4₂/mnm) TiO2 with (110) faces, 6 layers of cations thick, in a 2×1 cell, at its crystal's own lattice, bare, doped with 1 × (a dopant's neutral group) in the cell. What changes is the dopant.", "A free film of TiO2, 6 layers of cations thick, with 4 in each, at its crystal's own lattice, doped with 1 × (2 Sc for Ti and 1 O vacancy) in the cell. What changes is the phase and its face."], "method": "Plane-wave PAW DFT in VASP 6.6.1, with static nuclei and a 600 eV cutoff, on a neutral periodic film of Ti22Sc2O47 with 14 Å of vacuum and a dipole correction. It was cut from the crystal's r²SCAN+rVV10 structure (indexed on a cell of 4.584, 4.584 and 2.951 Å at 90.0°, 90.0° and 90.0°), with a face of 5.901 × 6.483 Å at 90.0°. Energies are on a 2×1 k-mesh that is shifted off Γ. Levels are on a 2×2 one with Γ, which can miss a band's edge, and so are HSE06's energies, as differences from r²SCAN+rVV10's. One-shot HSE06 is HSE06's energy and levels on r²SCAN+rVV10's orbitals, without self-consistency. There is no vibrational energy, substrate or electrode. The cell has 24 cation sites, 4 in each layer, so the dopants aren't dilute. At each depth the learned potential PET-MAD, with an electrostatic term of ours, searched their sites and surroundings, from the undoped film's r²SCAN+rVV10 structure. The dopants stay in the named layers of cations, or for an anion beside them, and anything that only balances their charge may lie about a layer further. The middle is only 2 layers under a face's, so it isn't the bulk. It is both central layers, which dopants may share, so the sign of the vacuum's step there can depend on which the search took. r²SCAN+rVV10 relaxed the lowest few, with every atom free and steps from PET-MAD, and the other functionals' values are single points on the lowest that keeps the phase, or failing that the lowest. For the solution energy the undoped film takes up 2 cations of bixbyite Sc2O3 and gives off 2 cations of rutile TiO2. By our own mark, a doped film keeps its phase if the bonds of the half of its cations that lie furthest from the dopants are, as vectors, within 0.16 Å of the undoped film's on average.", "known_errors": ["r²SCAN+rVV10's segregation energies, against 4 estimated from annealed surfaces (Y in ZrO2 and Al2O3, Ca in MgO and Mg in Al2O3): 143% off on average (our mark is 50%), and 3 are too large in size; 4 of 4 have the right sign. This missed our marks. Their trends across dopants, and the solution energies, are unchecked.", "The crystals' ionisation energies in HSE06, one-shot or self-consistent, against 9 from photoemission on oxides and GaN: 7% off on average (our mark is 10%), and 3 are too large in size; the changes between them are 71% off (mark 50%), and 24 of 27 go the right way. This missed our marks.", "A search with twice the effort, from another seed, found a lower form, by over 0.05 eV a cell, in 3 of 35 of the dopants' depths that keep their phase. The largest gain was 1.05 eV a cell, or 70% of their mean solution energy.", "In PBEsol, Quantum ESPRESSO's energies for each area differ from VASP's by 1.1% on average, in 82 of our bare films.", "On average over the 83 of our bare TiO2 films that had both, one-shot HSE06 differs from self-consistent HSE06 by 1.2% in the energy for each area, -0.04 eV (-0.4%) in the ionisation energy and +0.40 eV (+10.1%) in the gap.", "All these functionals put the anatase, brookite and α-PbO₂-type crystals under rutile, but calorimetry has the first two 27 and 7 meV per cation over it (Ranade et al., 2002), so comparisons of TiO2's phases are biased against rutile.", "A dopant's own empty level may be further off. One-shot gaps are wider than self-consistent ones by 10% in TiO2, 32% in CeO2, and within 5% of them in our other compounds that had both.", "A doped film often has several nearly tied forms, and which is lowest can change the vacuum's step by 1 eV, or as much as its whole size."], "thickness_at_the_crystal's_density_nm": 1.94, "segregation_energy_eV_per_Sc": {"about": "The film's energy with the dopants there, over that with them in its middle.", "in the top layer": {"r²SCAN+rVV10": -0.431, "r²SCAN": -0.321, "PBEsol": -0.301, "LDA": -0.477, "one-shot HSE06": -0.268, "methods_agree_on_the_sign": "yes"}, "in the second layer": {"r²SCAN+rVV10": -0.227, "r²SCAN": -0.196, "PBEsol": -0.197, "LDA": -0.268, "one-shot HSE06": -0.228, "methods_agree_on_the_sign": "yes"}}, "about_the_edges": "Against the vacuum beside each face. The film's own edges are its last filled and first empty levels, wherever in the film they lie.", "the_undoped_film's_own_edges_eV": {"r²SCAN+rVV10": {"top": {"ionisation_energy": 7.62, "electron_affinity": 5.25}, "bottom": {"ionisation_energy": 7.62, "electron_affinity": 5.26}, "gap": 2.36}, "one-shot HSE06": {"top": {"ionisation_energy": 8.31, "electron_affinity": 4.34}, "bottom": {"ionisation_energy": 8.31, "electron_affinity": 4.35}, "gap": 3.97}}, "about_the_sites": "Coordinations are Hoppe's effective ones, with their weighted bond lengths, and charges are Bader's. A vacancy's place is the undoped film's O site that is left over when the others are paired with the doped film's anions. Those often move so that two or more sites share the vacancy, and another of them, a few Å away, could then as well have been given.", "with_the_dopants": {"in the top layer": {"search": "PET-MAD relaxed 801 starts, of which 0 left the phase, and r²SCAN+rVV10 relaxed 3. Of PET-MAD's starts, 5 came from the forms that like dopants or hosts take. The others ended +0.10 and +0.12 eV from this one.", "r²SCAN+rVV10_change_in_the_bonds_far_from_them_A": 0.02, "that_change_in_each_layer_from_the_top_A": [0.43, 0.1, 0.06, 0.03, 0.02, 0.01], "solution_energy_eV_per_Sc": {"r²SCAN+rVV10": 0.755, "r²SCAN": 0.775, "PBEsol": 0.728, "LDA": 0.653, "one-shot HSE06": 0.755, "methods_agree_on_the_sign": "yes"}, "change_from_the_undoped_film_in_the_top's_vacuum_over_the_bottom's_eV": {"r²SCAN+rVV10": -0.67, "r²SCAN": -0.67, "PBEsol": -0.63, "LDA": -0.62}, "the_film's_own_edges_eV": {"r²SCAN+rVV10": {"top": {"ionisation_energy": 6.88, "electron_affinity": 4.61}, "bottom": {"ionisation_energy": 7.55, "electron_affinity": 5.28}, "gap": 2.27}, "one-shot HSE06": {"top": {"ionisation_energy": 7.58, "electron_affinity": 3.69}, "bottom": {"ionisation_energy": 8.25, "electron_affinity": 4.36}, "gap": 3.89}}, "r²SCAN+rVV10_sites": [{"what": "Sc", "depth_under_the_top_layer_A": -0.16, "coordination": 5.0, "bond_A": 2.021, "bader_charge_e": 2.06}, {"what": "Sc", "depth_under_the_top_layer_A": -0.01, "distances_to_those_before_A": [3.56], "coordination": 5.0, "bond_A": 2.056, "bader_charge_e": 2.09}, {"what": "O vacancy", "depth_under_the_top_layer_A": -1.32, "distances_to_those_before_A": [1.9, 4.56]}]}, "in the second layer": {"search": "PET-MAD relaxed 801 starts, of which 0 left the phase, and r²SCAN+rVV10 relaxed 2. Of PET-MAD's starts, 5 came from the forms that like dopants or hosts take. The others ended +0.34 eV from this one.", "r²SCAN+rVV10_change_in_the_bonds_far_from_them_A": 0.02, "that_change_in_each_layer_from_the_top_A": [0.34, 0.33, 0.09, 0.04, 0.02, 0.01], "solution_energy_eV_per_Sc": {"r²SCAN+rVV10": 0.959, "r²SCAN": 0.9, "PBEsol": 0.832, "LDA": 0.862, "one-shot HSE06": 0.795, "methods_agree_on_the_sign": "yes"}, "change_from_the_undoped_film_in_the_top's_vacuum_over_the_bottom's_eV": {"r²SCAN+rVV10": -0.49, "r²SCAN": -0.49, "PBEsol": -0.41, "LDA": -0.38}, "the_film's_own_edges_eV": {"r²SCAN+rVV10": {"top": {"ionisation_energy": 7.08, "electron_affinity": 4.8}, "bottom": {"ionisation_energy": 7.58, "electron_affinity": 5.29}, "gap": 2.28}, "one-shot HSE06": {"top": {"ionisation_energy": 7.77, "electron_affinity": 3.88}, "bottom": {"ionisation_energy": 8.27, "electron_affinity": 4.38}, "gap": 3.89}}, "r²SCAN+rVV10_sites": [{"what": "Sc", "depth_under_the_top_layer_A": 3.13, "coordination": 5.4, "bond_A": 2.068, "bader_charge_e": 2.12}, {"what": "Sc", "depth_under_the_top_layer_A": 3.55, "distances_to_those_before_A": [3.58], "coordination": 5.9, "bond_A": 2.059, "bader_charge_e": 2.11}, {"what": "O vacancy", "depth_under_the_top_layer_A": 1.47, "distances_to_those_before_A": [3.37, 4.12]}]}, "in the middle": {"search": "PET-MAD relaxed 877 starts, of which 0 left the phase, and r²SCAN+rVV10 relaxed 3. Of PET-MAD's starts, 7 came from the forms that like dopants or hosts take. The others ended +0.24 and +0.25 eV from this one.", "r²SCAN+rVV10_change_in_the_bonds_far_from_them_A": 0.03, "that_change_in_each_layer_from_the_top_A": [0.02, 0.04, 0.36, 0.29, 0.07, 0.03], "solution_energy_eV_per_Sc": {"r²SCAN+rVV10": 1.186, "r²SCAN": 1.096, "PBEsol": 1.029, "LDA": 1.129, "one-shot HSE06": 1.023, "methods_agree_on_the_sign": "yes"}, "change_from_the_undoped_film_in_the_top's_vacuum_over_the_bottom's_eV": {"r²SCAN+rVV10": 0.1, "r²SCAN": 0.11, "PBEsol": 0.11, "LDA": 0.11}, "the_film's_own_edges_eV": {"r²SCAN+rVV10": {"top": {"ionisation_energy": 7.55, "electron_affinity": 5.42}, "bottom": {"ionisation_energy": 7.44, "electron_affinity": 5.31}, "gap": 2.13}, "one-shot HSE06": {"top": {"ionisation_energy": 8.25, "electron_affinity": 4.5}, "bottom": {"ionisation_energy": 8.14, "electron_affinity": 4.39}, "gap": 3.75}}, "r²SCAN+rVV10_sites": [{"what": "Sc", "depth_under_the_top_layer_A": 9.75, "coordination": 5.4, "bond_A": 2.067, "bader_charge_e": 2.12}, {"what": "Sc", "depth_under_the_top_layer_A": 6.85, "distances_to_those_before_A": [4.34], "coordination": 5.9, "bond_A": 2.098, "bader_charge_e": 2.12}, {"what": "O vacancy", "depth_under_the_top_layer_A": 7.98, "distances_to_those_before_A": [3.44, 4.53]}]}}, "r²SCAN+rVV10_structure_with_the_dopants_in_the_top_layer": {"cell_A": [[5.901, 0.0, 0.0], [0.0, 6.483, 0.0], [0.0, 0.0, 32.9]], "fractional_positions": {"O": "0.5230 0.9989 0.7875; 0.2265 0.6894 0.7583; 0.2265 0.3082 0.7583; 0.7697 0.7007 0.7548; 0.7696 0.2970 0.7548; 0.9900 0.9990 0.7100; 0.4912 0.9989 0.7091; 0.9993 0.4993 0.6874; 0.4960 0.4993 0.6865; 0.7449 0.1948 0.6489; 0.2464 0.1945 0.6488; 0.7450 0.8039 0.6488; 0.2464 0.8042 0.6487; 0.9961 0.4993 0.6097; 0.4971 0.4994 0.6093; 0.4964 0.9997 0.5886; 0.9962 0.9998 0.5882; 0.2470 0.6961 0.5495; 0.2471 0.3035 0.5494; 0.7462 0.6962 0.5494; 0.7463 0.3034 0.5493; 0.9968 0.9998 0.5113; 0.4968 0.9997 0.5113; 0.9970 0.5000 0.4890; 0.4971 0.5001 0.4889; 0.7477 0.1945 0.4505; 0.2471 0.1944 0.4505; 0.2472 0.8057 0.4504; 0.7478 0.8057 0.4504; 0.4977 0.5000 0.4115; 0.9977 0.5000 0.4114; 0.9976 0.0009 0.3903; 0.4976 0.0009 0.3901; 0.2474 0.6992 0.3507; 0.7476 0.6992 0.3507; 0.2475 0.3025 0.3505; 0.7477 0.3025 0.3505; 0.4976 0.0008 0.3126; 0.9976 0.0008 0.3126; 0.4974 0.5020 0.2900; 0.9974 0.5020 0.2900; 0.7473 0.1904 0.2479; 0.2474 0.1904 0.2479; 0.7473 0.8139 0.2478; 0.2474 0.8139 0.2477; 0.9973 0.5018 0.2125; 0.4973 0.5018 0.2125", "Sc": "0.2488 0.9987 0.7525; 0.4976 0.4989 0.7480", "Ti": "0.7132 0.9989 0.7471; 0.9997 0.4988 0.7432; 0.9958 0.9993 0.6549; 0.4955 0.9996 0.6478; 0.7411 0.4996 0.6468; 0.2490 0.4995 0.6462; 0.2419 0.0005 0.5519; 0.7503 0.0005 0.5518; 0.9962 0.5004 0.5470; 0.4964 0.5002 0.5459; 0.4971 0.0000 0.4548; 0.9972 0.0000 0.4537; 0.7499 0.4999 0.4476; 0.2485 0.4999 0.4474; 0.7472 0.0002 0.3552; 0.2482 0.0002 0.3552; 0.4975 0.5004 0.3454; 0.9974 0.5004 0.3453; 0.9975 0.0021 0.2582; 0.4975 0.0021 0.2581; 0.7471 0.5024 0.2447; 0.2472 0.5024 0.2447"}}, "run_times": ["a crystal's r²SCAN+rVV10 relaxation in VASP, with steps from PET-MAD, 2 runs (6 atoms): 218 to 370 s each on 8 vCPUs (AMD EPYC, Intel Xeon).", "a search of the faces with the learned potential PET-MAD, 4 runs (36 to 72 atoms): 146 to 462 s each on 16 vCPUs (AMD EPYC).", "a film's r²SCAN+rVV10 relaxation in VASP, with steps from PET-MAD, 18 runs (36 to 72 atoms): 938 to 3,065 s each on 16 vCPUs (AMD EPYC, Intel Xeon).", "a crystal's r²SCAN+rVV10 relaxation in VASP, with steps from PET-MAD, 3 runs (12 to 40 atoms): 394 to 2,091 s each on 16 vCPUs (AMD EPYC, Intel Xeon).", "a search of the dopants' sites with the learned potential PET-MAD, 12 runs (71 atoms): 179 to 628 s each on 32 vCPUs (AMD EPYC, Intel Xeon).", "a search of the dopants' sites with the learned potential PET-MAD, 5 runs (71 atoms): 35 to 101 s each on 8 vCPUs (AMD EPYC, Intel Xeon).", "a film's single points in VASP, in r²SCAN+rVV10, r²SCAN, PBEsol and the LDA, with Bader's charges by critic2, 4 runs (71 to 72 atoms): 2,043 to 3,639 s each on 16 vCPUs (AMD EPYC, Intel Xeon).", "a film's one-shot HSE06 single point in VASP, after one in r²SCAN+rVV10, 4 runs (71 to 72 atoms): 2,162 to 3,309 s each on 16 vCPUs (AMD EPYC, Intel Xeon).", "a crystal's single points in VASP, in r²SCAN+rVV10, r²SCAN, PBEsol and the LDA, with Bader's charges by critic2, 2 runs (6 to 12 atoms): 165 to 170 s each on 8 vCPUs (AMD EPYC).", "a crystal's one-shot HSE06 single point in VASP, after one in r²SCAN+rVV10, 2 runs (6 to 12 atoms): 175 to 351 s each on 8 vCPUs (AMD EPYC).", "a crystal's single points in VASP, in r²SCAN+rVV10, r²SCAN, PBEsol and the LDA, with Bader's charges by critic2 (40 atoms): 1,396 s on 16 vCPUs (AMD EPYC).", "a crystal's one-shot HSE06 single point in VASP, after one in r²SCAN+rVV10 (40 atoms): 729 s on 16 vCPUs (AMD EPYC)."]}